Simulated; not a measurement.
{"formula": "Ti6SnSb", "space_group": "Amm2", "property": "relaxed structure and formation energy", "method": {"name": "r²SCAN", "program": "dft", "known_error": "On alloys and other crystals with few anions or none in our tests, it missed measured formation enthalpies by 0.05 eV per atom and volumes by 1.5% on average. Its competing phases and elements may have used any of our builds. Put on one zero, their energies agreed within 0.13 meV per atom in nine of ten, but about one magnetic run in fifty ended in another state."}, "notes": ["A learned potential took the relaxation's first steps, and DFT finished it. No distortion of lower symmetry was looked for, except any that an order of spins or orbitals brings, so the crystal may be unstable against one.", "The values with spin–orbit coupling rest on a further run, with no atom moved and the spins started along c. All the others leave it out.", "The hull is built from a list of measured and predicted phases of these elements, in the same method. Most of those were relaxed by a learned potential and then loosely by DFT, which in a few left the potential's cell as it was.", "In our tests the cohesive energies of 22 transition metals missed by 0.4 eV per atom on average, and a compound carries its elements' errors in proportion.", "The states at the Fermi level are averaged over about 0.1 eV.", "A label such as Ti1 counts that element's sites, in the structure's order.", "The formation energy is relative to ω-Ti (lower in r²SCAN than its usual form), grey Sn and rhombohedral Sb.", "r²SCAN puts grey tin, the reference for Sn, about 0.1 eV per atom too far below white tin, the metal (against the real difference in Mehl et al., arXiv:2010.07168). So a metal's formation energy can be about 0.1 eV too high for each Sn atom, as our fit to measured intermetallics also finds, with a wide scatter. That changes its energy above the hull only where elemental Sn is a competing phase.", "r²SCAN can give a metal moments that are too large, or that the real one lacks, and can choose the wrong order."], "structure": {"cell": {"a": 4.729, "b": 6.215, "c": 9.719}, "sites": [["Ti", "2a", 0, 0, 0], ["Ti", "2b", 0.5, 0, 0.2589], ["Ti", "4d", 0, 0.232, 0.7229], ["Ti", "4e", 0.5, 0.2341, 0.5369], ["Sn", "2a", 0, 0, 0.4591], ["Sb", "2b", 0.5, 0, 0.7993]], "relaxed_in": "r²SCAN", "before_relaxation": {"source": "a calculated one from the Alexandria database", "space_group": "Amm2", "cell": {"a": 4.752, "b": 6.207, "c": 9.695}, "sites": [["Ti", "2a", 0, 0, 0], ["Ti", "2b", 0.5, 0, 0.26], ["Ti", "4d", 0, 0.2307, 0.7235], ["Ti", "4e", 0.5, 0.2333, 0.5385], ["Sn", "2a", 0, 0, 0.4593], ["Sb", "2b", 0.5, 0, 0.8017]]}}, "values": {"formation_energy_eV_per_atom": -0.383, "energy_above_hull_meV_per_atom": 10, "cohesive_energy_eV_per_atom": 4.62, "band_gap_eV": 0.0, "states_at_fermi_level_per_eV_per_atom": 0.55, "unenhanced_sommerfeld_coefficient_mJ_per_K2_per_mol_of_atoms": 1.29, "density_g_per_cm3": 6.14, "volume_Å3_per_atom": 17.85, "magnetic_order": "antiferromagnetic", "kind_of_order_is_decided_in_this_method": true, "net_moment_μB_per_formula_unit": 0.0, "formation_energy_with_spin_orbit_eV_per_atom": -0.383, "band_gap_with_spin_orbit_eV": 0.0, "states_at_fermi_level_with_spin_orbit_per_eV_per_atom": 0.55, "dimensions_of_bonding": 3, "is_polar": true, "nearest_neighbours_Å": {"Ti–Ti": 2.72, "Ti–Sb": 2.84, "Ti–Sn": 2.84}, "neighbours": {"Ti1": "10 Ti (8 at 2.73 to 3.06 and 2 at 3.45 Å), 2 Sb at 3.07 Å and 2 Sn at 3.13 Å", "Ti2": "10 Ti (8 at 2.72 to 3.07 and 2 at 3.45 Å), 2 Sn at 3.06 Å and 2 Sb at 3.13 Å", "Ti3": "8 Ti at 2.73 to 3.33 Å, 2 Sn at 2.84 and 2.94 Å and 2 Sb at 2.87 Å [anticuboctahedron]", "Ti4": "8 Ti at 2.72 to 3.31 Å, 2 Sb at 2.84 and 2.94 Å and 2 Sn at 2.88 Å [anticuboctahedron]", "Sn": "12 Ti at 2.84 to 3.13 Å [anticuboctahedron]", "Sb": "12 Ti at 2.84 to 3.13 Å [anticuboctahedron]"}, "lowest_mixture_of_other_formulas": [{"formula": "Ti3Sb", "space_group": "Pm-3n", "share_of_atoms": 0.5, "formation_energy_eV_per_atom": -0.444, "structure_is_from": "the Materials Project"}, {"formula": "Ti3Sn", "space_group": "Pm-3n", "share_of_atoms": 0.5, "formation_energy_eV_per_atom": -0.344, "structure_is_by_analogy": true}], "energy_above_that_mixture_meV_per_atom": 10}, "notes_on_the_results": {"notes": ["Another structure of this formula, one from OQMD in space group Pm-3, lies 6 meV per atom below the crystal. That structure has a formation energy of −0.390 eV per atom and 18.1 Å³ per atom, and is listed with 8 atoms in its primitive cell. On its own mesh of k-points, that structure's gap is zero in r²SCAN (a full calculation may find another magnetic order)."]}, "run_times": {"relaxation_and_ground_state": ["The learned potential PET-MAD, first guess at the structure, which DFT may not use (8 atoms): 14 s on 4 vCPUs (AMD EPYC).", "r²SCAN single point, 6 runs (8 atoms): from 14 s (72 k-points, spin-polarised) to 28 s (384 k-points, spin-polarised, light settings) on 4 vCPUs (AMD EPYC), summing to 2.2 min.", "r²SCAN single point, 8 runs (spin-polarised): from 18 s (16 atoms, 168 k-points, light settings) to 95 s (16 atoms, 192 k-points, light settings) on 16 vCPUs (AMD EPYC), summing to 7.0 min.", "r²SCAN relaxation, 3 runs (spin-polarised): from 43 s (16 atoms, 140 k-points, 6 steps) to 59 s (8 atoms, 256 k-points, 11 steps) on 16 vCPUs (AMD EPYC), summing to 2.5 min.", "r²SCAN single point (8 atoms, 336 k-points, spin-polarised, light settings): 9.1 min on 4 vCPUs (AMD EPYC).", "r²SCAN single point (16 atoms, 180 k-points, spin-polarised, light settings): 4.8 min on 16 vCPUs (AMD EPYC).", "r²SCAN single point with band energies (16 atoms, 320 k-points, bands at 162 k-points, spin-polarised): 97 s on 16 vCPUs (AMD EPYC).", "r²SCAN single point with density of states (16 atoms, 90 k-points, 720-point k-mesh for the density of states, spin-polarised): 53 s on 16 vCPUs (AMD EPYC).", "r²SCAN+SOC single point with density of states (16 atoms, 90 k-points, 720-point k-mesh for the density of states): 2.8 min on 16 vCPUs (AMD EPYC).", "Together these used 6.0 vCPU-hours."]}}